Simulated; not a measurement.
{"formula": "PdSeO3", "space_group": "P2_1/m", "property": "spin–orbit splittings at the band edges", "method": {"name": "r²SCAN with spin–orbit coupling", "program": "dft", "known_error": "In our tests on 11 semiconductors with no atom heavier than tellurium, r²SCAN's split-off energies were typically 5% under the measured ones (in Carrier and Wei, arXiv:cond-mat/0403409), while its gaps are usually too narrow, and its spin splittings have had only one test against measurement (Sakano et al., arXiv:1205.3005)."}, "notes": ["The bands, and so the gap, were made self-consistent with spin–orbit coupling, with no atom moved.", "The crystal has an inversion, which with time reversal keeps every level twofold, so no band's spins are split.", "Coordinates of k are in the reciprocal axes of the conventional cell.", "The remaining notes are on the crystal's structure and ground state.", "In our tests on compounds of Rh, Ir, Pd, Pt or Au with oxygen or a halogen, the gap in r²SCAN+rVV10 was typically 30 to 50% narrower than HSE06's, which may itself be too wide."], "structure": {"cell": {"a": 3.87, "b": 6.385, "c": 6.112, "beta": 96.4}, "sites": [["Pd", "2a", 0, 0, 0], ["Se", "2e", 0.4376, 0.25, 0.6696], ["O", "2e", 0.2926, 0.25, 0.9411], ["O", "4f", 0.2965, 0.5395, 0.2901]], "relaxed_in": "r²SCAN+rVV10", "starting_structure": "a measured one from the Crystallography Open Database"}, "values": {"r²SCAN_gap_without_the_coupling_eV": 1.39, "r²SCAN_gap_with_the_coupling_eV": 1.34, "valence_top_at": "zone-boundary point k = (0.5, 0, 0)", "conduction_bottom_at": "Γ", "valence_spin_splitting_meV": 0, "valence_spin_splitting_coefficient_α_eV_Å": 0, "conduction_spin_splitting_meV": 0, "conduction_spin_splitting_coefficient_α_eV_Å": 0}, "measured": ["Measured on PdSeO3 (P21/m): optical gap 2.71 eV (nanostructure, 2 layers, UV-vis absorption)."], "ground_state": {"method": "r²SCAN+rVV10", "program": "dft", "energy_above_hull_meV_per_atom": 5, "magnetic_order": "none"}, "notes_on_the_results": {"notes": ["Without the coupling, neither edge is a threefold level that lies clear of the other bands, so no split-off energy is given."]}, "run_times": {"this_property": ["r²SCAN single point, 2 runs (10 atoms): 7 s (60 k-points) and 7 s (240 k-points) on 4 vCPUs.", "r²SCAN single point with band energies (10 atoms, 60 k-points, bands at 144 k-points): 4 s on 16 vCPUs (AMD EPYC).", "r²SCAN single point with band energies, 2 runs (10 atoms, 60 k-points): 4 s (bands at 10 k-points) and 10 s (bands at 29 k-points) on 4 vCPUs.", "r²SCAN+SOC single point with band energies (10 atoms, 60 k-points, with a search for the band edges): 1.9 min on 16 vCPUs (AMD EPYC).", "Together these used 34 vCPU-minutes."]}}